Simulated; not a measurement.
{"stack_from_the_bottom_up": "Ta(110) | Ru(0001)", "subject": "The electrical resistance and the adhesion of a clean, sharp join of two conductors, as at the floor of a via in a chip's wiring.", "series": ["Joins of Ta(110) and Ru(0001) (what changes is the share of the two first planes' atoms that have changed places)", "Sharp joins with Ta(110) (what changes is the other conductor, and with it the match of the lattices)", "Sharp joins with Ru(0001) (what changes is the other conductor, and with it the match of the lattices)"], "method": {"structure": "Plane-wave PAW r²SCAN in our DFT code, at 0 K, with a smooth cutoff centred on 450 eV and no spin–orbit coupling. The slab has 100 atoms and 70 Å², with vacuum beyond it and a dipole correction. Its crystals share one plane lattice, at which each bulk was relaxed along the normal. Each lead's outer planes keep that bulk's spacing, and the upper ones move as one block. The rest was relaxed with 12 k-points in the plane and 0.2 eV of Gaussian smearing, without spin.", "search": "The learned potentials PET-MAD-XS and PET-MAD proposed forms, in 360 relaxations and short anneals. Those varied each crystal's translation and twin, and the number of each lead's atoms at its face (by whole formula units), which come from or go to its bulk. 2 of 2 independent searches ended within 0.01 J/m² of PET-MAD's lowest. r²SCAN relaxed 1 form, and the lowest that kept both leads' crystals whole is given. The faces, their terminations and orientation, and the repeat were chosen, and not searched. The interfaces were kept sharp, so mixing and reaction weren't tried.", "resistance": "Landauer transmission at zero bias between two semi-infinite perfect crystals, from plane-wave PAW DFT in our DFT code, in r²SCAN, PBEsol, LAK (the meta-GGA of Lebeda, Aschebrock and Kümmel) and PBEsol+SOC (with spin–orbit coupling), all on one structure. The junction's potential comes from a slab of 202 atoms, with about 15 Å or more of each crystal, k-points that span 38 Å or more, a Gaussian smearing of 0.1 eV and no search for lower electronic states. Each crystal's potential comes from a bulk run of its own. The plane waves fade out smoothly around 450 eV in r²SCAN, 360 eV in PBEsol, 570 eV in LAK and 360 eV in PBEsol+SOC. The conductance per area, G, is averaged over the electrons' energies at 300 K, with the atoms at rest, and is summed over 82 inequivalent k-points in r²SCAN, on a fixed mesh of 20×8. With G₁ and G₂ the perfect crystals' ballistic conductances, the specific resistance is 1/G − (1/G₁ + 1/G₂)/2, a formula that takes the arriving electrons' directions to be randomised. 1 fΩ m² is 10⁻¹⁵ Ω m².", "adhesion": "The work of adhesion parts two materials. A bare lead is left with a perfect, pure face, for which any atoms come from or go to its bulk. Each half keeps the stack's plane lattice, and was shaken and relaxed by r²SCAN, with no search for reconstructions. The energies are single points with 24 k-points and 0.15 eV of smearing, extrapolated to none, each with a search for lower electronic states, which tries other magnetic orders in r²SCAN only. PBEsol and RPBE use r²SCAN's structures, scaled evenly to their own mean volume of the two leads."}, "checks_and_errors": {"resistance": "This method missed its lab check. On sharp joins of 27 pairs of elemental metals, the main method differed from the resistances measured in cold, mostly sputtered multilayers by a factor of 1.8 on average, with 16 too high, and several off by over threefold. A magnet counted by a quarter of the sum of its two spins' resistances. Without the 4 pairs that mix most in those samples the mean factor was 1.6. Where two pairs' measurements differ by over 75%, it ordered them rightly 83% of the time. Through a layer of h-BN it was many orders of magnitude under the one measurement, whose transferred sheet may not have been in clean contact. We found no usable measurement for a conducting liner, a residue or a compound's join. As a second code, SIESTA with TBtrans repeated 88 of our smaller junctions in PBEsol, on the same structures and by the same formula. Of those, 53 had a liner or residue, and 81 were drawn at random. It gave no result on 2 more. It hadn't finished 2 more. Our DFT code's whole resistance differed from SIESTA's by a median 1.9%, and by at most 17%.", "adhesion": "Works of adhesion missed our lab check, on 12 similar pairs, nearly all with Cu. Clean cells at 0 K differed from the measurements, most of which were made hot, by 99% of their size on average (10 too high).", "our_tests_of_these_stacks": "In 12 stacks, longer leads with refined k-points moved the resistance by under 4%, but by 9% through graphene. In eight, denser k-points moved the work by under 1%. Relaxing 4 Å more of each lead moved the work by up to 3%, and the resistance by up to 4% in six joins and by 5, 9 and 21% through three crystalline films. In 12 joins drawn at random, a search of twice the effort from another seed found a form over 0.01 J/m² lower once, by 0.02 J/m². Another orientation can change both values far more.", "limits": "A real join is often rough, mixed or contaminated. A small repeat has no widely spaced misfit dislocations, and fixes the crystals' orientation and strain."}, "layers_in_r²SCAN": {"lower Ta": {"crystal": "bcc", "surface_cells": 9, "principal_strains_in_the_plane_percent": [0.1, 0.0], "strain_along_the_normal_percent": -0.1}, "upper Ru": {"crystal": "hcp", "surface_cells": 11, "principal_strains_in_the_plane_percent": [0.0, -0.1], "strain_along_the_normal_percent": 0.0, "least_angle_between_its_closest_rows_and_those_of_the_crystal_below_deg": 5}, "atoms_added_to_the_lower_and_the_upper_lead's_perfect_face": [0, 0]}, "resistance": {"by_method": {"r²SCAN": {"specific_resistance_fOhm_m2": 0.757, "conductance_per_fOhm_m2": 0.7433, "perfect_crystal's_ballistic_conductance_per_fOhm_m2": {"lower Ta": 1.71, "upper Ru": 1.69}, "percent_of_channels_reflected": {"lower Ta": 56.6, "upper Ru": 56.0}, "percent_that_must_reflect_for_want_of_a_channel_at_the_same_wavevector_of_this_cell": {"lower Ta": 9.0, "upper Ru": 8.0}, "change_in_the_resistance_on_every_other_k_point_percent": 1.4}, "PBEsol": {"specific_resistance_fOhm_m2": 0.729, "conductance_per_fOhm_m2": 0.7628, "perfect_crystal's_ballistic_conductance_per_fOhm_m2": {"lower Ta": 1.76, "upper Ru": 1.68}, "percent_of_channels_reflected": {"lower Ta": 56.6, "upper Ru": 54.7}, "percent_that_must_reflect_for_want_of_a_channel_at_the_same_wavevector_of_this_cell": {"lower Ta": 11.0, "upper Ru": 7.0}, "change_in_the_resistance_on_every_other_k_point_percent": 1.3}, "LAK": {"specific_resistance_fOhm_m2": 0.804, "conductance_per_fOhm_m2": 0.711, "perfect_crystal's_ballistic_conductance_per_fOhm_m2": {"lower Ta": 1.63, "upper Ru": 1.69}, "percent_of_channels_reflected": {"lower Ta": 56.3, "upper Ru": 58.1}, "percent_that_must_reflect_for_want_of_a_channel_at_the_same_wavevector_of_this_cell": {"lower Ta": 6.0, "upper Ru": 10.0}, "change_in_the_resistance_on_every_other_k_point_percent": 1.0}, "PBEsol+SOC": {"specific_resistance_fOhm_m2": 0.739, "conductance_per_fOhm_m2": 0.7541, "perfect_crystal's_ballistic_conductance_per_fOhm_m2": {"lower Ta": 1.75, "upper Ru": 1.66}, "percent_of_channels_reflected": {"lower Ta": 56.9, "upper Ru": 54.6}, "percent_that_must_reflect_for_want_of_a_channel_at_the_same_wavevector_of_this_cell": {"lower Ta": 11.0, "upper Ru": 6.0}, "change_in_the_resistance_on_every_other_k_point_percent": 0.9}}, "range_across_methods_as_percent_of_their_mean": 9.9, "what_it_adds_to_a_via_of_10_by_10_nm_in_r²SCAN_ohm": 7.57, "specific_resistance_if_the_join_scattered_every_electron_at_random_from_r²SCAN's_leads_fOhm_m2": 0.588}, "adhesion": {"lower Ta | upper Ru": {"work_of_adhesion_J_m2": {"r²SCAN": 5.36, "PBEsol": 5.49, "RPBE": 4.59}, "work_functions_of_the_parted_faces_in_r²SCAN_eV": {"lower half": 4.84, "upper half": 4.96}}}, "with_copper_for_comparison": {"Ta(110) | Cu(111)": {"specific_resistance_fOhm_m2": {"r²SCAN": 0.887, "PBEsol": 0.807, "LAK": 1.02, "PBEsol+SOC": 0.823}, "work_of_adhesion_J_m2": {"r²SCAN": 3.51, "PBEsol": 3.65, "RPBE": 2.79}}, "Cu(111) | Ru(0001)": {"specific_resistance_fOhm_m2": {"r²SCAN": 1.05, "PBEsol": 1.06, "LAK": 1.04}, "work_of_adhesion_J_m2": {"r²SCAN": 3.33, "PBEsol": 3.56, "RPBE": 2.57}}}, "bonds_and_charges_in_r²SCAN": {"lower Ta | upper Ru": {"spacing_of_the_two_first_layers_A": 2.28, "their_ranges_of_heights_A": [0.02, 0.08], "pairs_of_the_two_materials": {"Ta-Ru": {"shortest_A": 2.58, "within_3.48_A": {"per_nm2": 44.5, "mean_A": 2.87}}}, "atoms_at_the_interface": {"lower Ta": {"Ta": {"atoms": 9, "mean_bader_charge_e": 0.4}}, "upper Ru": {"Ru": {"atoms": 11, "mean_bader_charge_e": -0.34}}}}, "the leads' deeper relaxed planes": {"lower Ta": {"Ta": {"atoms": 18, "mean_bader_charge_e": 0.01}}, "upper Ru": {"Ru": {"atoms": 22, "mean_bader_charge_e": 0.0}}}, "net_bader_charge_e_per_nm2": {"lower Ta": 5.3, "upper Ru": -5.3}}, "structure": {"about": "The relaxed slab. Its first 18 atoms and its next 22 are perfect crystal, which the lower and the upper lead continue.", "cell_A": [[4.6788, 0.0, 0.0], [-2.3394, 14.8725, 0.0], [0.0, 0.0, 34.0]], "atoms_A": [["Ta", 2.339, 8.262, 8.836], ["Ta", 0.0, 6.61, 8.836], ["Ta", 2.339, 4.957, 8.836], ["Ta", 0.0, 3.305, 8.836], ["Ta", 2.339, 1.652, 8.836], ["Ta", 0.0, 0.0, 8.836], ["Ta", 0.0, 13.22, 8.836], ["Ta", 2.339, 11.567, 8.836], ["Ta", 0.0, 9.915, 8.836], ["Ta", 2.339, 6.61, 6.5], ["Ta", 0.0, 4.957, 6.5], ["Ta", 2.339, 3.305, 6.5], ["Ta", 0.0, 1.652, 6.5], ["Ta", 2.339, 0.0, 6.5], ["Ta", 2.339, 13.22, 6.5], ["Ta", 0.0, 11.567, 6.5], ["Ta", 2.339, 9.915, 6.5], ["Ta", 0.0, 8.262, 6.5], ["Ru", 2.702, 5.201, 24.501], ["Ru", 0.363, 6.553, 24.501], ["Ru", 2.702, 7.905, 24.501], ["Ru", 0.363, 9.257, 24.501], ["Ru", 2.702, 10.609, 24.501], ["Ru", 0.363, 11.961, 24.501], ["Ru", -1.977, 13.313, 24.501], ["Ru", 0.363, 14.665, 24.501], ["Ru", 0.363, 1.144, 24.501], ["Ru", 2.702, 2.497, 24.501], ["Ru", 0.363, 3.849, 24.501], ["Ru", 1.142, 5.201, 26.633], ["Ru", 3.481, 6.553, 26.633], ["Ru", 1.142, 7.905, 26.633], ["Ru", -1.197, 9.257, 26.633], ["Ru", 1.142, 10.609, 26.633], ["Ru", -1.197, 11.961, 26.633], ["Ru", 1.142, 13.313, 26.633], ["Ru", -1.197, 14.665, 26.633], ["Ru", 3.481, 1.144, 26.633], ["Ru", 1.142, 2.497, 26.633], ["Ru", 3.481, 3.849, 26.633], ["Ta", 2.358, 13.22, 15.821], ["Ta", 0.023, 11.572, 15.83], ["Ta", 2.358, 9.923, 15.837], ["Ta", 0.006, 8.269, 15.827], ["Ta", 2.338, 6.61, 15.813], ["Ta", 0.002, 4.95, 15.821], ["Ta", 2.354, 3.294, 15.836], ["Ta", 0.023, 1.645, 15.834], ["Ta", 2.359, -0.004, 15.823], ["Ta", 2.334, 11.565, 13.487], ["Ta", 0.004, 9.914, 13.487], ["Ta", 2.354, 8.264, 13.484], ["Ta", 0.018, 6.61, 13.481], ["Ta", 2.356, 4.955, 13.483], ["Ta", 0.009, 3.304, 13.487], ["Ta", 2.338, 1.654, 13.488], ["Ta", 4.67, 0.001, 13.484], ["Ta", -0.01, 13.218, 13.483], ["Ta", 2.339, 9.914, 11.165], ["Ta", 0.014, 8.263, 11.166], ["Ta", 2.36, 6.61, 11.166], ["Ta", 0.017, 4.958, 11.166], ["Ta", 2.345, 3.306, 11.166], ["Ta", -0.01, 1.653, 11.164], ["Ta", 2.319, 0.0, 11.162], ["Ta", 2.317, 13.219, 11.162], ["Ta", -0.015, 11.566, 11.163], ["Ru", 1.2, 5.214, 18.101], ["Ru", 3.546, 6.55, 18.087], ["Ru", 1.193, 7.887, 18.115], ["Ru", -1.176, 9.229, 18.145], ["Ru", 1.133, 10.58, 18.128], ["Ru", -1.232, 11.941, 18.087], ["Ru", 1.094, 13.308, 18.064], ["Ru", -1.243, 14.676, 18.069], ["Ru", 3.453, 1.169, 18.101], ["Ru", 1.143, 2.526, 18.139], ["Ru", 3.514, 3.875, 18.138], ["Ru", 2.739, 5.208, 20.259], ["Ru", 0.402, 6.551, 20.256], ["Ru", 2.737, 7.897, 20.261], ["Ru", 0.385, 9.252, 20.259], ["Ru", 2.707, 10.61, 20.245], ["Ru", 0.352, 11.965, 20.23], ["Ru", -1.996, 13.314, 20.223], ["Ru", 0.345, 14.663, 20.224], ["Ru", 0.356, 1.141, 20.234], ["Ru", 2.713, 2.498, 20.251], ["Ru", 0.39, 3.856, 20.261], ["Ru", 1.16, 5.202, 22.37], ["Ru", 3.502, 6.552, 22.371], ["Ru", 1.159, 7.903, 22.369], ["Ru", -1.188, 9.258, 22.367], ["Ru", 1.143, 10.613, 22.365], ["Ru", -1.203, 11.965, 22.364], ["Ru", 1.132, 13.314, 22.365], ["Ru", -1.206, 14.662, 22.364], ["Ru", 3.478, 1.139, 22.364], ["Ru", 1.146, 2.493, 22.365], ["Ru", 3.493, 3.849, 22.367]]}, "run_times": ["r²SCAN relaxation of a bulk crystal, in our DFT code, 2 runs (1 to 2 atoms): 5 to 7 s each on 8 vCPUs (AMD EPYC).", "r²SCAN relaxation of the bulk crystals on their common plane lattice, in our DFT code (1 atoms): 50 s on 16 vCPUs (AMD EPYC).", "search for the stack's forms with the learned potentials PET-MAD-XS and PET-MAD, 2 runs (100 atoms): 260 to 265 s each on 16 vCPUs (AMD EPYC).", "r²SCAN relaxation of the stack, in our DFT code (100 atoms): 3,873 s on 16 vCPUs (Intel Xeon).", "r²SCAN single point, in our DFT code, in which at least one calculation stopped for want of memory: 2,023 s on 16 vCPUs (AMD EPYC).", "r²SCAN single point, in our DFT code (100 atoms): 92 s on one H100.", "r²SCAN relaxation of one of the parted halves, in our DFT code, 2 runs (45 to 55 atoms): 324 to 529 s each on 16 vCPUs (Intel Xeon).", "r²SCAN single point, in our DFT code, 2 runs (45 to 55 atoms): 971 to 2,292 s each on 16 vCPUs (AMD EPYC).", "PBEsol relaxation of a bulk crystal, in our DFT code (1 atoms): 6 s on 16 vCPUs (Intel Xeon).", "PBEsol relaxation of a bulk crystal, in our DFT code (2 atoms): 10 s on 8 vCPUs (AMD EPYC).", "PBEsol single point, in our DFT code, 2 runs (45 to 55 atoms): 473 to 1,251 s each on 16 vCPUs (AMD EPYC, Intel Xeon).", "RPBE relaxation of a bulk crystal, in our DFT code (1 atoms): 7 s on 16 vCPUs (AMD EPYC).", "RPBE relaxation of a bulk crystal, in our DFT code (2 atoms): 7 s on 8 vCPUs (AMD EPYC).", "RPBE single point, in our DFT code, 2 runs (45 to 55 atoms): 552 to 697 s each on 16 vCPUs (AMD EPYC, Intel Xeon).", "PBEsol single point, in our DFT code, in which at least one calculation stopped for want of memory: 360 s on 16 vCPUs (AMD EPYC).", "PBEsol single point, in our DFT code (100 atoms): 2,431 s on 32 vCPUs (Intel Xeon).", "RPBE single point, in our DFT code, in which at least one calculation stopped for want of memory: 377 s on 16 vCPUs (AMD EPYC).", "RPBE single point, in our DFT code (100 atoms): 868 s on 32 vCPUs (AMD EPYC).", "r²SCAN transmission in our DFT code (202 atoms): 181 s on one H100.", "PBEsol transmission in our DFT code (202 atoms): 156 s on one H100.", "LAK transmission in our DFT code (202 atoms): 237 s on one H100.", "PBEsol+SOC transmission in our DFT code (202 atoms): 965 s on one H100."]}